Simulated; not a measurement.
{"formula": "TiPO4", "space_group": "Cmcm", "property": "Bader charges", "method": {"name": "r²SCAN+U (U = 1.4 eV on Ti), with Bader's analysis of the density", "program": "our DFT code", "known_error": "In our tests on over 100 crystals, our DFT code's and VASP's mean charges of an element differed by 0.01 e in the median, and by about 0.3 e at most, in perchlorates, where our DFT code's match a calculation with all the electrons."}, "notes": ["A Bader charge is not an oxidation state: in a salt it's usually smaller, and in an alloy it also counts how the atoms share the space.", "Our own script averages the atoms' charges, and gives any maximum of the density on a bond between two like atoms of a non-metal or metalloid to those atoms.", "The remaining notes are on the crystal's structure and ground state.", "r²SCAN+U can choose the wrong magnetic order, or give one to a crystal that really has none.", "A U can give moments to a compound with one d electron that really has none, as it does the metal SrVO₃, and VO₂, whose ions really pair."], "values": {"mean_charges_e": {"Ti": 2.14, "P": 3.89, "O": -1.51}, "mean_basin_volumes_Å3": {"Ti": 8.4, "P": 2.8, "O": 14.1}}, "structure": {"cell": {"a": 5.304, "b": 7.935, "c": 6.434}, "sites": [["Ti", "4a", 0, 0, 0], ["P", "4c", 0, 0.3495, 0.25], ["O", "8f", 0, 0.2423, 0.0541], ["O", "8g", 0.2411, 0.4615, 0.25]], "relaxed_in": "r²SCAN+U (U = 1.4 eV on Ti)", "starting_structure": "a calculated one from the Open Quantum Materials Database"}, "ground_state": {"method": "r²SCAN+U", "program": "our DFT code", "energy_above_hull_meV_per_atom": 0, "magnetic_order": "antiferromagnetic"}, "notes_on_the_results": {"notes": ["The remaining notes are on the crystal's structure and ground state.", "The crystal's relaxation began in space group P2_1/m with 24 atoms in the primitive cell, and ended within 0.03 Å of the higher symmetry of space group Cmcm."]}, "run_times": {"this_property": ["Our DFT code, r²SCAN+U single point with Bader charges (24 atoms, 144 k-points, spin-polarised): 49 s on 16 vCPUs (AMD EPYC)."]}}